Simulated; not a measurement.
{"material": "amorphous Ti₀.₇La₀.₃O₁.₈₅ on GaN", "family": "amorphous insulators on GaN and silicon carbide", "design": {"channel": "GaN", "host": "Ti", "guest": "La", "share": 0.3, "nitrogen": 0}, "what": "one cell of amorphous Ti₀.₇La₀.₃O₁.₈₅", "formula": "La10Ti24O63", "method": "Quenched from the melt with the learned potential PET-MAD, which also gave the vibrations, and relaxed with its cell in r²SCAN (our DFT code). The gap with vibrations is from one snapshot, so its difference from the gap at rest is noisy. A gap is at Γ. It passes over one filled level for every 20 anions, and up to as many empty ones that are spread over fewer than ten atoms. The number of empty levels that are passed over is 1 in r²SCAN, 1 in HSE06, and in dielectric-dependent PBE0 1 at rest and 0 in the snapshot. So those four gaps may not all end on the same level. With no empty level passed over in each, and the same filled ones, the gaps would be 3.40, 4.63, 5.14 and 5.08 eV. Our DFT code is version 0.2.0, and VASP is version 6.6.1, in our patched build r10. PET-MAD gives forces in two ways, as the gradient of its energy and by a quicker direct prediction, which needn't agree with it. This cell was quenched with the gradient, and the glasses in the method's own check against measurements with the direct forces. The optical permittivity is from r²SCAN in VASP.", "check_against_measurements": {"summary": "Barriers for holes were compared with 18 photoemission values from three groups, mostly of simple oxides on GaN. A change of insulator within one group's values was 0.63 eV off, against 1.03 eV for predicting no change, but among the metal oxides alone it was hardly better than predicting no change. Barriers for electrons failed the same check (1.6 eV off, no better than no change), and oxynitrides, the interface's own dipole and the other properties are unchecked.", "properties": {"barrier for holes": {"bar": "missed, with an error in a change of 0.63 eV, where 0.5 was allowed and predicting no change gives 1.03", "least_change_taken_as_resolved": "0.65 eV"}}, "failed": {"barrier for electrons": "an error in a change of 1.63 eV, against a bar of 0.50 and 1.60 for predicting no change"}}, "known_limit": "Against 12 measured cases on GaN and SiC, ten of this method's conduction edges were within about 0.8 eV, as often high as low. MgO's was about 3 eV too low, and that of an oxide of Al and Ti 1.5 eV too high. So a change in the barrier for electrons between insulators was no better than predicting none.", "caveats": ["By our own rule, a cell is partly crystallised if its cations' strongest Bragg peak is over half a perfect crystal's. Glassy ones have 0.15 to 0.4 of it, and some lie between.", "The hybrid's gaps of these glasses can miss those of real films by about 2 eV either way. Silica's is 9.9 eV against a measured 8.9 (Afanas'ev and Stesmans, 2000), and MgO's barriers on GaN are 2.3 eV for holes and 0.1 for electrons, against a measured 1.2 and 2.8 (Supardan and colleagues, 2019)."], "quench_ps": 14.1, "partly_crystallised": false, "density_g_cm3": 4.499, "optical_permittivity_zz": 4.468, "gap_ev": {"r2scan": 3.537, "hse06": 4.761, "dielectric_dependent_pbe0": 5.271, "dielectric_dependent_pbe0_with_vibrations": 5.084}, "cations": {"La": {"anions_around": 7.6, "median_bond_angstrom": 2.537}, "Ti": {"anions_around": 5.375, "median_bond_angstrom": 1.919}}, "largest_force_left_ev_angstrom": 0.036, "structure_from_learned_potential": {"lattice_angstrom": [[10.94, 0.0, 0.0], [0.0, 10.94, 0.0], [0.0, 0.0, 10.94]], "sites_fractional": [["O", 0.1529, 0.0413, 0.71], ["Ti", 0.5011, 0.6741, 0.4126], ["O", 0.888, 0.6752, 0.8482], ["O", 0.6998, 0.3971, 0.6351], ["Ti", 0.0474, 0.368, 0.7209], ["Ti", 0.8771, 0.5089, 0.8598], ["O", 0.0897, 0.731, 0.6777], ["Ti", 0.0513, 0.6013, 0.5882], ["O", 0.886, 0.3905, 0.4366], ["O", 0.8153, 0.8766, 0.6439], ["La", 0.2396, 0.8876, 0.1078], ["O", 0.2946, 0.9931, 0.3286], ["O", 0.0302, 0.1521, 0.9602], ["O", 0.2192, 0.4795, 0.0434], ["O", 0.0315, 0.2465, 0.6072], ["La", 0.7947, 0.9213, 0.218], ["Ti", 0.5024, 0.8728, 0.6591], ["Ti", 0.3273, 0.0476, 0.7647], ["O", 0.9064, 0.4814, 0.0263], ["Ti", 0.8327, 0.1688, 0.8814], ["O", 0.4991, 0.6387, 0.9485], ["O", 0.764, 0.0371, 0.9815], ["O", 0.373, 0.469, 0.8477], ["La", 0.592, 0.1951, 0.6205], ["O", 0.4814, 0.707, 0.5772], ["O", 0.9119, 0.0568, 0.7691], ["O", 0.2461, 0.7102, 0.8767], ["O", 0.5002, 0.02, 0.7661], ["O", 0.9268, 0.5039, 0.6656], ["Ti", 0.7896, 0.7652, 0.5154], ["O", 0.7128, 0.473, 0.8966], ["O", 0.0641, 0.5315, 0.862], ["La", 0.782, 0.8566, 0.8617], ["O", 0.1173, 0.204, 0.1899], ["O", 0.5936, 0.794, 0.7703], ["O", 0.3461, 0.1142, 0.1241], ["O", 0.8609, 0.7028, 0.2396], ["O", 0.3277, 0.332, 0.2362], ["O", 0.663, 0.2658, 0.412], ["Ti", 0.1569, 0.1521, 0.5651], ["Ti", 0.5254, 0.751, 0.0717], ["La", 0.5442, 0.0927, 0.0004], ["La", 0.5322, 0.3736, 0.2848], ["O", 0.106, 0.8085, 0.2839], ["O", 0.1519, 0.4676, 0.6059], ["O", 0.3991, 0.211, 0.863], ["Ti", 0.0761, 0.7071, 0.8552], ["O", 0.862, 0.1533, 0.2712], ["Ti", 0.3286, 0.6009, 0.9696], ["Ti", 0.0692, 0.0262, 0.8526], ["O", 0.6862, 0.7972, 0.0597], ["O", 0.065, 0.5365, 0.2378], ["O", 0.9863, 0.9868, 0.138], ["O", 0.1393, 0.6427, 0.4448], ["O", 0.5491, 0.9744, 0.5228], ["O", 0.7243, 0.4676, 0.1882], ["O", 0.0257, 0.872, 0.8885], ["Ti", 0.9049, 0.0004, 0.5654], ["La", 0.2191, 0.8468, 0.4754], ["O", 0.5907, 0.9909, 0.2456], ["O", 0.1806, 0.3074, 0.7996], ["O", 0.9161, 0.3306, 0.8195], ["La", 0.2335, 0.261, 0.0145], ["O", 0.8721, 0.9053, 0.4304], ["O", 0.4191, 0.8122, 0.3691], ["O", 0.4076, 0.5382, 0.3891], ["O", 0.7314, 0.6418, 0.6167], ["La", 0.5599, 0.5622, 0.7432], ["Ti", 0.8216, 0.2403, 0.407], ["O", 0.0689, 0.0168, 0.5051], ["O", 0.0721, 0.6985, 0.0407], ["O", 0.9164, 0.654, 0.471], ["O", 0.2053, 0.2271, 0.4239], ["O", 0.6647, 0.5328, 0.4092], ["Ti", 0.0624, 0.5407, 0.0635], ["O", 0.4627, 0.3721, 0.6431], ["Ti", 0.9739, 0.1464, 0.1341], ["O", 0.5885, 0.3008, 0.0797], ["Ti", 0.3499, 0.332, 0.7552], ["O", 0.3424, 0.6951, 0.1082], ["O", 0.4515, 0.8961, 0.0409], ["O", 0.4492, 0.161, 0.3634], ["O", 0.3217, 0.1702, 0.64], ["Ti", 0.7307, 0.3812, 0.0443], ["Ti", 0.7864, 0.4891, 0.5431], ["Ti", 0.2991, 0.1643, 0.2821], ["Ti", 0.0153, 0.6798, 0.3134], ["O", 0.8367, 0.2519, 0.0436], ["La", 0.2132, 0.4422, 0.3796], ["O", 0.3347, 0.898, 0.6669], ["O", 0.5614, 0.6539, 0.2224], ["O", 0.241, 0.0215, 0.9149], ["O", 0.6738, 0.7634, 0.3952], ["Ti", 0.7155, 0.6152, 0.2702], ["O", 0.6875, 0.1997, 0.8202], ["Ti", 0.4814, 0.9869, 0.3631], ["O", 0.8098, 0.1318, 0.5411]]}, "structure_after_r2scan": {"lattice_angstrom": [[11.333, -0.06, -0.032], [-0.06, 10.803, 0.05], [-0.032, 0.05, 10.69]], "sites_fractional": [["O", 0.1682, 0.0022, 0.7051], ["Ti", 0.5023, 0.6733, 0.4055], ["O", 0.8981, 0.6698, 0.8575], ["O", 0.6837, 0.4086, 0.6249], ["Ti", 0.0647, 0.3538, 0.7255], ["Ti", 0.8797, 0.5001, 0.8434], ["O", 0.079, 0.7226, 0.6802], ["Ti", 0.031, 0.5966, 0.5859], ["O", 0.8686, 0.4114, 0.4286], ["O", 0.8233, 0.874, 0.6399], ["La", 0.2054, 0.8794, 0.1031], ["O", 0.262, 0.0195, 0.45], ["O", 0.023, 0.1522, 0.9433], ["O", 0.2297, 0.4712, 0.05], ["O", 0.0528, 0.2226, 0.6231], ["La", 0.8293, 0.9425, 0.2038], ["Ti", 0.5155, 0.8714, 0.6682], ["Ti", 0.3346, 0.0359, 0.7755], ["O", 0.9057, 0.4652, 0.02], ["Ti", 0.8473, 0.1677, 0.8624], ["O", 0.4861, 0.6389, 0.9451], ["O", 0.7828, 0.0134, 0.9809], ["O", 0.3734, 0.4695, 0.8437], ["La", 0.5948, 0.1926, 0.6073], ["O", 0.4814, 0.7104, 0.5741], ["O", 0.9219, 0.0431, 0.7596], ["O", 0.2379, 0.6969, 0.8652], ["O", 0.5045, 0.0251, 0.7629], ["O", 0.9049, 0.5115, 0.6602], ["Ti", 0.7816, 0.7826, 0.4997], ["O", 0.7171, 0.4765, 0.8854], ["O", 0.059, 0.5121, 0.8552], ["La", 0.7881, 0.8432, 0.8539], ["O", 0.0757, 0.3116, 0.1401], ["O", 0.6, 0.7905, 0.782], ["O", 0.2826, 0.0703, 0.1874], ["O", 0.8621, 0.7195, 0.2372], ["O", 0.3467, 0.3026, 0.248], ["O", 0.6555, 0.2778, 0.3943], ["Ti", 0.1691, 0.124, 0.5569], ["Ti", 0.4992, 0.7532, 0.0693], ["La", 0.5846, 0.0931, 0.9959], ["La", 0.536, 0.4036, 0.2693], ["O", 0.0965, 0.8146, 0.2827], ["O", 0.1305, 0.4588, 0.6016], ["O", 0.4067, 0.2054, 0.8847], ["Ti", 0.0724, 0.6915, 0.8683], ["O", 0.8652, 0.1814, 0.2607], ["Ti", 0.3208, 0.5938, 0.963], ["Ti", 0.0751, 0.0199, 0.8468], ["O", 0.6811, 0.7625, 0.0822], ["O", 0.0562, 0.5332, 0.2416], ["O", 0.0168, 0.0362, 0.1511], ["O", 0.1265, 0.6391, 0.4454], ["O", 0.596, 0.9559, 0.5372], ["O", 0.7185, 0.4966, 0.1703], ["O", 0.0431, 0.8692, 0.9122], ["Ti", 0.8984, 0.015, 0.568], ["La", 0.2138, 0.8321, 0.5243], ["O", 0.6308, 0.0045, 0.2254], ["O", 0.1906, 0.3042, 0.8165], ["O", 0.9124, 0.3218, 0.8023], ["La", 0.2501, 0.2399, 0.0413], ["O", 0.8445, 0.9325, 0.4229], ["O", 0.4343, 0.8332, 0.3548], ["O", 0.3978, 0.5451, 0.3891], ["O", 0.7202, 0.6588, 0.606], ["La", 0.5525, 0.5572, 0.7378], ["Ti", 0.8111, 0.2584, 0.3992], ["O", 0.0478, 0.0011, 0.5152], ["O", 0.0754, 0.6681, 0.0433], ["O", 0.9098, 0.6741, 0.4688], ["O", 0.2081, 0.2395, 0.431], ["O", 0.6454, 0.5559, 0.4006], ["Ti", 0.0624, 0.4976, 0.0708], ["O", 0.4625, 0.3577, 0.65], ["Ti", 0.9668, 0.1886, 0.1177], ["O", 0.5958, 0.3094, 0.0723], ["Ti", 0.3552, 0.3181, 0.7678], ["O", 0.3352, 0.7073, 0.0993], ["O", 0.4679, 0.9102, 0.0294], ["O", 0.4721, 0.1085, 0.3844], ["O", 0.3162, 0.1631, 0.6588], ["Ti", 0.7335, 0.3921, 0.0366], ["Ti", 0.7638, 0.5065, 0.5284], ["Ti", 0.3212, 0.1426, 0.3333], ["Ti", 0.0088, 0.6827, 0.3113], ["O", 0.8216, 0.2429, 0.0259], ["La", 0.2126, 0.444, 0.3685], ["O", 0.3519, 0.8822, 0.6888], ["O", 0.5335, 0.6488, 0.2171], ["O", 0.2362, 0.0314, 0.9238], ["O", 0.6628, 0.7874, 0.3673], ["Ti", 0.7022, 0.6613, 0.2198], ["O", 0.6995, 0.1777, 0.8073], ["Ti", 0.5497, 0.9546, 0.3633], ["O", 0.8102, 0.157, 0.5416]]}, "run_times": ["r²SCAN and HSE06 on the channel's crystal in our DFT code (4 atoms): 11 s on 16 vCPUs (Intel Xeon).", "melt and quench of the insulator on the channel with PET-MAD, 10 runs (291 atoms): 778 to 7,437 s each on 16 vCPUs (AMD EPYC, Intel Xeon).", "r²SCAN relaxation of the stack in our DFT code, 10 runs (381 atoms): 522 to 970 s each on 16 vCPUs (AMD EPYC, Intel Xeon).", "melt, quench and vibrations of the glass with PET-MAD, on its energy's gradient, 6 runs (97 atoms): 3,051 to 3,163 s each on 4 vCPUs (AMD EPYC).", "r²SCAN relaxation of the glass in our DFT code, 6 runs (97 atoms): 147 to 970 s each on 16 vCPUs (AMD EPYC).", "levels of the glass in our DFT code, once with HSE06 and twice with dielectric-dependent PBE0, 6 runs (97 atoms): 258 to 690 s each on 16 vCPUs (AMD EPYC, Intel Xeon)."]}